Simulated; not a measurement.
{"formula": "LaTaON2", "space_group": "P2_1/c", "property": "electric field gradients and quadrupole couplings", "method": {"name": "r²SCAN", "program": "dft", "known_error": "In our tests on 74 crystals, 83 quadrupole couplings of various elements lay typically 10% from the measured ones, and within 25% four times in five, though small ones can be far off."}, "notes": ["The gradients are for atoms at rest. Vzz is the tensor's principal value of largest size. A coupling is the size of eQVzz/h, for the isotope's tabulated quadrupole moment Q (Stone, IAEA, INDC(NDS)-0833, 2021). A site's number counts its element's sites in the structure's order.", "Spin–orbit coupling is left out, which can move the gradients at and beside Ta. In our tests it moved some heavy elements' by next to nothing, and Bi's in Bi₂Se₃ by over half.", "The remaining notes are on the crystal's structure and ground state.", "The gap in r²SCAN is typically 20 to 30% too narrow, by our tests."], "values": {"sites": {"La": {"Vzz_1e21_V_per_m2": -12.0, "asymmetry": 0.11, "isotope": "139La", "quadrupole_coupling_size_MHz": 60.0, "highest_NQR_line_MHz": 12.8}, "Ta": {"Vzz_1e21_V_per_m2": -17.5, "asymmetry": 0.05, "isotope": "181Ta", "quadrupole_coupling_size_MHz": 1338, "highest_NQR_line_MHz": 287}, "O": {"Vzz_1e21_V_per_m2": 2.1, "asymmetry": 0.58, "isotope": "17O", "quadrupole_coupling_size_MHz": 1.3, "highest_NQR_line_MHz": 0.368}, "N1": {"Vzz_1e21_V_per_m2": -2.45, "asymmetry": 0.3, "Vzz_axis": "towards a neighbouring Ta", "isotope": "14N", "quadrupole_coupling_size_MHz": 1.21, "highest_NQR_line_MHz": 1.0}, "N2": {"Vzz_1e21_V_per_m2": -2.64, "asymmetry": 0.02, "Vzz_axis": "towards a neighbouring Ta", "isotope": "14N", "quadrupole_coupling_size_MHz": 1.3, "highest_NQR_line_MHz": 0.985}}}, "structure": {"cell": {"a": 5.694, "b": 5.665, "c": 8.179, "beta": 90.03}, "sites": [["La", "4e", 0.2417, 0.2493, 0], ["Ta", "4e", 0.2631, 0.7459, 0.7497], ["O", "4e", 0.0638, 0.0708, 0.7488], ["N", "4e", 0.2211, 0.747, 0.5001], ["N", "4e", 0.4482, 0.0469, 0.2513]], "relaxed_in": "r²SCAN", "starting_structure": "a calculated one from the Open Quantum Materials Database"}, "ground_state": {"method": "r²SCAN", "program": "dft", "energy_above_hull_meV_per_atom": 0, "magnetic_order": "none"}, "notes_on_the_results": {"notes": ["By Löwdin's projections, N1's p orbital along the axis of Vzz holds 1.46 electrons, and the two across it 1.39 each on average; N2's p orbital along the axis of Vzz holds 1.45 electrons, and the two across it 1.38 each on average. These counts move charge from anions to cations, so they compare only between sites with like neighbours, and to about 0.03 electron. In our tests an imbalance of under 0.2 electron followed the gradient poorly.", "The remaining notes are on the crystal's structure and ground state.", "The crystal's structure is within 0.1 Å of space group Pbcm."]}, "run_times": {"this_property": ["r²SCAN single point with electric field gradients (20 atoms, 150 k-points): 9 s on 16 vCPUs (AMD EPYC).", "r²SCAN single point (20 atoms, 150 k-points): 18 s on 16 vCPUs (AMD EPYC).", "Together these used 7.2 vCPU-minutes."]}}